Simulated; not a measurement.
{"formula": "C11H17NO5", "space_group": "P2_1", "property": "refractive index and optical absorption", "method": {"name": "r²SCAN+rVV10 by independent particles, moved to HSE06's gap, without excitons, local fields, phonons or spin–orbit coupling", "program": "dft", "known_error": "In our tests on three crystals of molecules or rare-gas atoms the refractive index was 6 to 9% too high, partly because their relaxed cells are denser than the measured ones."}, "notes": ["The onsets rest on HSE06's gap, which is too narrow in such crystals, and leave out excitons, which lower a real edge and so take back much of that error, or reverse it. In our two tests, that gap lay 0.3 and 0.4 eV above the measured edge of absorption.", "Coordinates of k are in the reciprocal axes of the conventional cell.", "The remaining notes are on the crystal's structure and ground state.", "In a crystal of molecules, the gap in r²SCAN+rVV10 was typically 35 to 45% narrower than by G₀W₀ in our tests."], "values": {"refractive_index_at_long_wavelengths": 1.56, "electronic_permittivity": 2.43, "refractive_index_at_589_nm": 1.57, "refractive_index_at_589_nm_by_polarisation": {"at 40° from a": 1.55, "at 26° from c": 1.58, "along b": 1.59}, "birefringence_at_long_wavelengths": 0.039, "birefringence_at_589_nm": 0.042, "abbe_number": 66, "onset_of_direct_absorption_at_1_per_μm_eV": 5.15, "onset_above_band_gap_eV": 0.03, "onset_of_direct_absorption_at_10_per_μm_eV": 7.5, "direct_absorption_at_589_nm_per_μm": 0, "efficiency_of_an_ideal_solar_cell_0.5_μm_thick_by_direct_absorption_percent": 0.0}, "structure": {"cell": {"a": 6.813, "b": 8.656, "c": 10.325, "beta": 104.17}, "sites": [["C", "2a", 0.0224, 0, 0.1087], ["C", "2a", 0.0395, 0.3609, 0.5762], ["C", "2a", 0.0655, 0.6128, 0.819], ["C", "2a", 0.2224, 0.5088, 0.2738], ["C", "2a", 0.2506, 0.9767, 0.1681], ["C", "2a", 0.2559, 0.7917, 0.3483], ["C", "2a", 0.3149, 0.6643, 0.2583], ["C", "2a", 0.3231, 0.8479, 0.0897], ["C", "2a", 0.3675, 0.1225, 0.1538], ["C", "2a", 0.372, 0.7775, 0.4928], ["C", "2a", 0.3851, 0.059, 0.7875], ["H", "2a", -0.0009, 0.5432, 0.9933], ["H", "2a", 0.0178, 0.9794, 0.4378], ["H", "2a", 0.0077, 0.3016, 0.4799], ["H", "2a", 0.0567, 0.3899, 0.8943], ["H", "2a", 0.0582, 0.515, 0.2468], ["H", "2a", 0.2023, 0.3629, 0.6193], ["H", "2a", 0.2361, 0.106, 0.7854], ["H", "2a", 0.2708, 0.4252, 0.2092], ["H", "2a", 0.272, 0.47, 0.3771], ["H", "2a", 0.2667, 0.8649, 0.9824], ["H", "2a", 0.319, 0.6772, 0.5384], ["H", "2a", 0.3474, 0.8809, 0.5469], ["H", "2a", 0.3694, 0.942, 0.7469], ["H", "2a", 0.4756, 0.0558, 0.8905], ["H", "2a", 0.4887, 0.8433, 0.1144], ["H", "2a", 0.5103, 0.1374, 0.2314], ["H", "2a", 0.4673, 0.2647, 0.5009], ["O", "2a", 0.0454, 0.7788, 0.3301], ["O", "2a", 0.2408, 0.7063, 0.121], ["O", "2a", 0.3062, 0.9424, 0.307], ["O", "2a", 0.3138, 0.2131, 0.0631], ["O", "2a", 0.4725, 0.1611, 0.7084], ["N", "2a", 0.134, 0.7048, 0.762]], "relaxed_in": "r²SCAN+rVV10", "starting_structure": "a measured one from the Crystallography Open Database"}, "ground_state": {"method": "r²SCAN+rVV10", "program": "dft", "energy_above_hull_meV_per_atom": 255, "magnetic_order": "none"}, "notes_on_the_results": {"notes": ["Every transition is moved up by 1.40 eV, which makes the least direct gap 5.13 eV, as in HSE06. That is also its band gap, to within 0.02 eV.", "The transition across r²SCAN+rVV10's least direct gap, at a point near k = (0.52, 0, −0.37), is weak: its Kane energy 2|p|²/m is 0.05 eV, as a mean over polarisations. That is summed over the 2 transitions within about 0.03 eV of the lowest. No transition at that point up to 3.0 eV higher has a mean Kane energy of 1 eV.", "Some polarisation reaches 1 per μm at 5.13 eV, and at 5.51 eV all of them do, a spread of 0.38 eV. The first polarisation lies along b and the last at 33° from a, 90° apart. In between, the strongest absorption falls back to 0.00 per μm, at 5.41 eV.", "Up to 12 eV, the mean ε₂, smoothed by 0.1 eV, has peaks of 0.56 at 7.6 eV, 0.83 at 8.5 eV and 2.6 at 9.7 eV.", "The remaining notes are on the crystal's structure and ground state.", "Its volume ends 5% smaller than in the measured structure from which it began. The calculation leaves out thermal and zero-point expansion."]}, "run_times": {"this_property": ["HSE06 single point with band energies (68 atoms, 12 k-points, bands at 7 k-points): 76 s on 16 vCPUs (Intel Xeon).", "r²SCAN+rVV10 single point with independent-particle optics (68 atoms, 36 k-points, 248 bands, k·p interpolation between the k-points): 83 s on 16 vCPUs (AMD EPYC).", "r²SCAN+rVV10 single point with independent-particle optics (68 atoms, 36 k-points, 1 k-point for the optics, 98 empty bands): 51 s on 16 vCPUs (AMD EPYC).", "Together these used 56 vCPU-minutes."]}}